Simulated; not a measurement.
{"formula": "HfS3", "space_group": "Cmcm", "property": "point defect", "of": {"defect": "Hf vacancy"}, "method": {"name": "HSE06 supercell at one k-point, with the atoms held where r²SCAN+rVV10 left them after a search in PBEsol, and corrected for its size", "program": "VASP 6.6.1, with our DFT code for the band gap and the permittivities, and pydefect 0.10.1 for the correction"}, "notes": ["Charges from +2 to −4 were calculated, in a supercell of 48 atoms whose images lie 10.1 Å apart. There, at one mean-value k-point, away from Γ, VASP relaxed 18 defect structures with PBEsol, and then, with r²SCAN+rVV10, the best at each charge that the defect held. A relaxation stops, often at its first step in the second functional, once it is predicted to gain under 4 meV more in the first or 8 meV in the second, and that gain is counted. One that runs out of steps may have up to 50 meV left. The size correction (after Kumagai and Oba) uses a static permittivity of 5.5 to 14.3 by axis.", "VASP then ran HSE06 on six of the defect's structures and on the perfect cell, with the atoms held. Those are the states that were stable in r²SCAN or might become so, and the hybrid hasn't tested any other charge. The valence-band top is the perfect cell's highest level, moved by r²SCAN's step from its k-point to the true top, and the gap of 1.8 eV is HSE06's by our DFT code. These values leave out spin–orbit coupling, which hardly changes the ground state's gap.", "The remaining notes are on the crystal's structure and ground state.", "The gap in r²SCAN+rVV10 is typically 20 to 30% too narrow, by our tests."], "caution": "Some of these results are doubtful; see the notes after them.", "values": {"host_band_gap_eV": 1.79, "stable_charges": [2, 1, -1, -2], "further_charges_may_be_stable": true, "transition_levels": [{"charges": "+2/+1", "above_valence_band_eV": 0.17, "below_conduction_band_eV": 1.62}, {"charges": "+1/-1", "above_valence_band_eV": 0.8, "below_conduction_band_eV": 0.99}, {"charges": "-1/-2", "above_valence_band_eV": 1.38, "below_conduction_band_eV": 0.41}]}, "structure": {"cell": {"a": 5.1, "b": 18.193, "c": 3.596}, "sites": [["Hf", "4c", 0, 0.1742, 0.25], ["S", "4c", 0, 0.7239, 0.25], ["S", "8g", 0.2042, 0.9111, 0.25]], "relaxed_in": "r²SCAN+rVV10", "starting_structure": "a calculated one from the Alexandria database"}, "ground_state": {"method": "r²SCAN+rVV10", "program": "our DFT code", "energy_above_hull_meV_per_atom": 8, "magnetic_order": "none"}, "notes_on_the_results": {"notes": ["As the Fermi level rises through the gap, the defect's charge goes from +2 to +1, then −1, then −2. (+2/+1) lies 0.17 eV above the valence-band top and 1.62 eV below the conduction-band bottom. (+1/−1) lies 0.80 eV above the valence-band top and 0.99 eV below the conduction-band bottom. It takes more than one electron at once (negative U), and there the charge 0 lies 0.36 eV higher. (−1/−2) lies 1.38 eV above the valence-band top and 0.41 eV below the conduction-band bottom.", "Counting from the valence-band top, the study from r²SCAN+rVV10's energies, in the same gap, has (+2/+1) at 0.15 eV; (+1/−1) at 0.63 eV; (−1/−2) at 1.30 eV.", "At a charge of −1, with one unpaired electron and 71% of the atoms' spin on four S, its 8 nearest S (at first 2.58 to 2.71 Å away) move by up to 0.4 Å outwards. At a charge of +1, with one unpaired electron and 83% of the atoms' spin on two S, its 8 nearest S (at first 2.58 to 2.71 Å away) move by up to 0.4 Å outwards and 0.5 Å inwards, and 4 atoms have between them formed 2 S–S bonds of 2.10 to 2.40 Å. At a charge of −2, its 8 nearest S (at first 2.58 to 2.71 Å away) move by up to 0.4 Å outwards. At a charge of +2, its 8 nearest S (at first 2.58 to 2.71 Å away) move by up to 0.7 Å outwards and 0.5 Å inwards, and 4 atoms have between them formed 2 S–S bonds of 2.11 to 2.37 Å.", "That near the valence-band top, and at so high a charge, (+2/+1) may not lie in the gap at all, given the error of the correction for the cell's size.", "The study in r²SCAN has these doubts, which the hybrid hasn't tested. Two or more of the vacancy's holes can bond the anions around it in many ways, and the search began from few of those. In our tests on cations' vacancies a wider one lowered some states by over 1 eV, and changed the stable charges of 25 of 38, mostly by adding a positive one low in the gap. So at the charges that hold that many holes the energy may be too high, and a stable charge or a level may be missing or wrong.", "The remaining notes are on the crystal's structure and ground state.", "The crystal lies 8 meV per atom above another structure of this formula, one from the Materials Project in space group P2_1/m."], "on_the_method": {"known_error": "This sort of defect wasn't checked systematically, but donors' levels deeper than 0.1 eV were 0.3 eV from measured ones on average, and anion vacancies' 0.5 eV."}}, "run_times": {"this_property": ["Our DFT code, r²SCAN single point, 2 runs (8 atoms): 8 s (60 k-points) and 10 s (224 k-points) on 4 vCPUs (AMD EPYC).", "Our DFT code, r²SCAN single point with band energies, 2 runs (8 atoms, 60 k-points): 6 s (bands at 4 k-points) and 10 s (bands at 68 k-points) on 4 vCPUs (AMD EPYC).", "Our DFT code, HSE06 single point with band energies (8 atoms, 96 k-points, bands at 1 k-point): 47 s on 16 vCPUs (AMD EPYC).", "Our DFT code, r²SCAN single point with band energies (8 atoms, 140 k-points, bands at 4 k-points): 5 s on 4 vCPUs (AMD EPYC).", "Our DFT code, r²SCAN DFPT Γ-point phonons, permittivity and Born charges with their ground state (8 atoms, 140 k-points, 480-point k-mesh for the density and further k-points of its own for the field's response): 55 s on 16 vCPUs (AMD EPYC).", "pydefect, finite-size charge corrections, 26 runs: 2 to 4 s each on 4 vCPUs, summing to 69 s.", "Its runs, timed or not, include those on the perfect crystal, and the semilocal search for the defect's structures."]}}